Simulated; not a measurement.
{"formula": "Y2FeCo3Si4", "space_group": "P-4m2", "property": "plasma frequency and Fermi velocity", "method": {"name": "r²SCAN", "program": "The DFT code and BoltzTraP2 26.3.1", "known_error": "In our tests on 28 metals, its plasma frequencies missed the measured ones by 13% in the median and were mostly too high, most of all in the magnets Fe and FeSn, at 1.7 and 2.6 times the measured."}, "notes": ["BoltzTraP2 interpolated the bands from 910 irreducible k-points. The sums over the Fermi surface are at 300 K, without spin–orbit coupling. The plasma frequency is Drude's, unscreened. All electrons are taken to have one mean free path λ, which isn't calculated. Correlations that make electrons heavier are left out.", "The remaining notes are on the crystal's structure and ground state.", "r²SCAN puts the magnetic metals Cr, Fe and Co too low in energy beside many of their compounds, so one that has been made can seem unstable, most of all where that element is among its competing phases."], "structure": {"cell": {"a": 3.881, "c": 9.635}, "sites": [["Y", "2g", 0, 0.5, 0.2472], ["Fe", "1a", 0, 0, 0], ["Co", "1b", 0.5, 0.5, 0], ["Co", "1c", 0.5, 0.5, 0.5], ["Co", "1d", 0, 0, 0.5], ["Si", "2g", 0, 0.5, 0.6205], ["Si", "2g", 0, 0.5, 0.8836]], "relaxed_in": "r²SCAN", "starting_structure": "a guess, made by putting other elements into another crystal's structure, and relaxing or resizing it with learned potentials"}, "values": {"plasma_frequency_eV": 3.66, "rms_fermi_velocity_1e5_m_per_s": 4.19, "resistivity_times_mean_free_path_1e-16_ohm_m2": 16.1, "lowest_plasma_frequency_eV": 3.33, "highest_plasma_frequency_eV": 4.24, "resistivity_times_mean_free_path_along_best_axis_1e-16_ohm_m2": 13.1, "resistivity_times_mean_free_path_along_worst_axis_1e-16_ohm_m2": 18.1}, "ground_state": {"method": "r²SCAN", "program": "dft", "energy_above_hull_meV_per_atom": 10, "magnetic_order": "none"}, "notes_on_the_results": {"notes": ["The plasma frequency is 3.33 eV in the ab plane and 4.24 along c, with a root mean square of 3.66. On their own k-mesh, these sums have 0.42 states per eV and atom at the Fermi level.", "The resistivity times λ is 18.1 × 10⁻¹⁶ Ω m² in the ab plane and 13.1 along c, with a harmonic mean of 16.1."]}, "run_times": {"this_property": ["r²SCAN single point with band energies (10 atoms, 294 k-points, bands at 60 k-points): 22 s on 4 vCPUs (AMD EPYC).", "r²SCAN single point with band energies, 6 runs (10 atoms, 294 k-points): from 13 s (bands at 147 k-points) to 23 s (bands at 910 k-points) on 16 vCPUs (AMD EPYC), summing to 1.9 min.", "BoltzTraP2, band interpolation and Boltzmann transport, 4 runs (10 atoms): from 3 s (7 bands, 60 irreducible k-points) to 7 s (7 bands, 910 irreducible k-points) on 4 vCPUs (AMD EPYC), summing to 16 s.", "Together these used 32 vCPU-minutes."]}}